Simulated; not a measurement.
{"material": "Hf0.25Zr0.75O2 with Ti on 3.12% of the cation sites, stress-free", "series": ["Fluorite oxides with 1 Ti on cation sites, in a cell of 32 formula units, stress-free: the host changes", "Hf0.25Zr0.75O2 with 1 X on cation sites, in a cell of 32 formula units, stress-free: the element X changes", "Hf0.25Zr0.75O2 with n Ti on cation sites, in a cell of 32 formula units, stress-free: the number n changes"], "method": "Plane-wave PAW DFT in our DFT code, with static nuclei, in a neutral periodic cell of 32 formula units, Zr24Hf7TiO64. Structures were searched with the learned potential PET-MAD, which also proposed the steps, and relaxed on r²SCAN+rVV10's forces at the k-point (¼, ¼, ¼). Values in r²SCAN, PBEsol and LDA are each relaxed again in that functional, on its own lattice, and HSE06's are single points on the r²SCAN+rVV10 structures. Energies, gaps and charges are taken on four k-points that include Γ, after a search for lower electronic states, which also tries spin in the main method, and in the others if the gap is narrow. A gap is between the last filled and the first empty level there, a defect's included. The smooth cutoff is centred at 570 eV, or 510 eV in HSE06. The cell's edges are free and its angles held, but for the monoclinic phase's own. The polar phase's long axis is a, its polar and spacer layers alternate along b, and its polar axis is c. Space groups are those of the pure oxides. Each phase was tested for a plateau by relaxing its atoms further, towards 0.001 eV/Å, and then its cell if they moved, and any fall of over 0.5 meV per formula unit was kept. The cations are in one fixed quasi-random arrangement. Coordinations are Hoppe's effective ones, with their weighted bond lengths. The search for the tetragonal phase leans against forms in which Hf and Zr lose their eighth bond, and of two searches for a sevenfold phase, one that keeps it whole is preferred to one that half collapses. Two cells' levels are lined up by the mean electrostatic potential at their O atoms. There is no vibrational, surface or interface energy.", "known_errors": ["The checks against measurements give mean differences, for r²SCAN+rVV10 unless another method is named. Our marks were set beforehand. A value's is in brackets, and changes between compositions or stresses have to be within 50% of their size, with 80% going the right way.", "The polar phase's lattice constants, against measured ones of HfO2 with Ce, Y or Zr and of ZrO2: 0.6% off on 16 values (mark 1%). This met our marks.", "The HSE06 gap, against a film of Hf0.5Zr0.5O2: 6% too high on 1 value (mark 10%). This met our marks.", "The tetragonal phase's energy over the monoclinic's at 0 K, against the heats of that change in hot HfO2 and ZrO2: 28% too high on 2 values (mark 30%); the change is 98% off. This missed our marks.", "Whether the dopants with which one lab found a high remanent polarisation (Y, La, Sr, Ba, Nd, Sm and Er) favour polar over monoclinic HfO2, at 6.25%, more than those with a low one (Al, Ga, In, Mg, Co and Ni): 42 of 42 pairs go the right way. This met our marks. The order within either group wasn't tested.", "Which way HfO2's phases move with more Y, Sr, Ba, Mg or Ce, against experiment: 5 of 6 go the right way. This met our marks. The wrong one is Mg's.", "Other dopants weren't checked, nor the effects of vacancies or strain.", "VASP's r²SCAN+rVV10 differs by 6% on 23 energies (of 36 meV per formula unit on average).", "In undoped crystals, on 33 energies (of 47 meV per formula unit on average), the differences from the RPA are 6% for r²SCAN+rVV10, 33% for r²SCAN, 13% for PBEsol, 35% for LDA and 50% for HSE06.", "A doped cell's stress-free phases are searched twice, the second time harder. So a lower form may remain.", "Another quasi-random arrangement of the dopants changed 84 energies between phases by 24% on average, and 28 meV per formula unit at most."], "doubts": ["Some of these results are doubtful; see the notes after them."], "energy_over_the_polar_phase_meV_per_formula_unit": {"monoclinic (P2₁/c)": {"r²SCAN+rVV10": -37.3, "r²SCAN": -53.4, "PBEsol": -55.6, "LDA": -43.0, "HSE06": -64.6, "methods_agree_on_the_sign": "yes"}, "antipolar orthorhombic (Pbca)": {"r²SCAN+rVV10": -13.7, "r²SCAN": -9.2, "PBEsol": -11.3, "LDA": -13.7, "HSE06": -6.5, "methods_agree_on_the_sign": "yes"}, "tetragonal (P4₂/nmc)": {"r²SCAN+rVV10": 33.3, "r²SCAN": 35.6, "PBEsol": 32.2, "LDA": 20.3, "HSE06": 34.5, "methods_agree_on_the_sign": "yes"}, "non-polar orthorhombic (Pbcn)": {"r²SCAN+rVV10": 87.7, "r²SCAN": 49.7, "PBEsol": 86.7, "HSE06": 23.3, "methods_agree_on_the_sign": "yes among these, but there is no value in LDA"}}, "lowest_of_these": {"r²SCAN+rVV10": "monoclinic", "r²SCAN": "monoclinic", "PBEsol": "monoclinic", "LDA": "monoclinic", "HSE06": "monoclinic"}, "changes": {"from": "Hf0.25Zr0.75O2, stress-free", "the monoclinic (P2₁/c) phase's energy over the polar phase's, in meV per formula unit": {"r²SCAN+rVV10": -0.9, "r²SCAN": -0.5, "PBEsol": -1.1, "LDA": -1.3, "HSE06": -0.7, "methods_agree_on_the_sign": "too close to tell"}, "the antipolar orthorhombic (Pbca) phase's energy over the polar phase's, in meV per formula unit": {"r²SCAN+rVV10": 1.6, "r²SCAN": 2.3, "PBEsol": 1.3, "LDA": 0.8, "HSE06": 2.5, "methods_agree_on_the_sign": "too close to tell"}, "the tetragonal (P4₂/nmc) phase's energy over the polar phase's, in meV per formula unit": {"r²SCAN+rVV10": -7.0, "r²SCAN": -7.7, "PBEsol": -6.0, "LDA": -4.3, "HSE06": -8.3, "methods_agree_on_the_sign": "yes"}, "the non-polar orthorhombic (Pbcn) phase's energy over the polar phase's, in meV per formula unit": {"r²SCAN+rVV10": -11.0, "r²SCAN": -9.3, "PBEsol": -9.5, "HSE06": -8.6, "methods_agree_on_the_sign": "yes among these, but there is no value in LDA", "note": "The other case's record lists a doubt on this."}, "the polar phase's gap, in eV": {"r²SCAN+rVV10": -1.07, "r²SCAN": -1.05, "PBEsol": -0.92, "LDA": -0.91, "HSE06": -0.93, "methods_agree_on_the_sign": "yes"}, "the polar phase's last filled and first empty levels, in eV": {"HSE06": [0.01, -0.91]}}, "phases": {"polar orthorhombic (Pca2₁)": {"search": "PET-MAD relaxed 51 starts, of which 51 kept this phase, and r²SCAN+rVV10 refined 2.", "r²SCAN+rVV10": {"a_b_c_A": [5.258, 5.041, 5.067], "volume_per_cation_site_A3": 33.57, "by_element": {"Ti": {"coordination": 5.9, "bond_A": 2.015, "bader_charge_e": 2.36}, "Zr": {"coordination": 6.7, "bond_A": 2.145, "bader_charge_e": 2.69}, "Hf": {"coordination": 6.8, "bond_A": 2.132, "bader_charge_e": 2.73}, "O": {"coordination": 3.4, "bond_A": 2.135, "bader_charge_e": -1.34}}, "mean_anion_shifts_from_fluorite_A": {"tetragonal_along_a": 0.359, "polar_along_c": 0.284, "antipolar_along_c": 0.281}, "rms_shift_from_the_pure_phase_A": 0.04}, "r²SCAN": {"a_b_c_A": [5.276, 5.052, 5.082]}, "PBEsol": {"a_b_c_A": [5.246, 5.033, 5.057]}, "LDA": {"a_b_c_A": [5.2, 4.997, 5.015]}, "gap_eV": {"r²SCAN+rVV10": 3.42, "r²SCAN": 3.43, "PBEsol": 3.03, "LDA": 3.06, "HSE06": 4.69}}, "monoclinic (P2₁/c)": {"search": "PET-MAD relaxed 51 starts, of which 51 kept this phase, and r²SCAN+rVV10 refined 2.", "r²SCAN+rVV10": {"a_b_c_A": [5.278, 5.11, 5.211], "angles_deg": [90.0, 90.0, 99.2], "volume_per_cation_site_A3": 34.69, "by_element": {"Ti": {"coordination": 5.8, "bond_A": 2.015, "bader_charge_e": 2.35}, "Zr": {"coordination": 6.7, "bond_A": 2.14, "bader_charge_e": 2.68}, "Hf": {"coordination": 6.8, "bond_A": 2.129, "bader_charge_e": 2.72}, "O": {"coordination": 3.4, "bond_A": 2.134, "bader_charge_e": -1.34}}}, "r²SCAN": {"a_b_c_A": [5.318, 5.135, 5.205], "angles_deg": [90.0, 90.0, 99.4]}, "PBEsol": {"a_b_c_A": [5.284, 5.111, 5.194], "angles_deg": [90.0, 90.0, 99.6]}, "LDA": {"a_b_c_A": [5.228, 5.067, 5.163], "angles_deg": [90.0, 90.0, 99.5]}, "gap_eV": {"r²SCAN+rVV10": 3.42, "r²SCAN": 3.39, "PBEsol": 3.01, "LDA": 3.05, "HSE06": 4.67}, "last_filled_and_first_empty_levels'_shifts_from_the_polar_phase_eV": {"HSE06": [0.01, -0.01]}}, "antipolar orthorhombic (Pbca)": {"search": "PET-MAD relaxed 51 starts, of which 51 kept this phase, and r²SCAN+rVV10 refined 2.", "r²SCAN+rVV10": {"a_b_c_A": [5.242, 5.013, 5.068], "volume_per_cation_site_A3": 33.29, "by_element": {"Ti": {"coordination": 6.4, "bond_A": 2.043, "bader_charge_e": 2.35}, "Zr": {"coordination": 6.8, "bond_A": 2.147, "bader_charge_e": 2.69}, "Hf": {"coordination": 6.9, "bond_A": 2.136, "bader_charge_e": 2.73}, "O": {"coordination": 3.4, "bond_A": 2.139, "bader_charge_e": -1.34}}}, "r²SCAN": {"a_b_c_A": [5.252, 5.026, 5.082]}, "PBEsol": {"a_b_c_A": [5.233, 5.005, 5.058]}, "LDA": {"a_b_c_A": [5.195, 4.967, 5.016]}, "gap_eV": {"r²SCAN+rVV10": 3.48, "r²SCAN": 3.45, "PBEsol": 3.09, "LDA": 3.14, "HSE06": 4.75}, "last_filled_and_first_empty_levels'_shifts_from_the_polar_phase_eV": {"HSE06": [-0.12, -0.06]}}, "tetragonal (P4₂/nmc)": {"search": "PET-MAD relaxed 51 starts, of which 51 kept this phase, and r²SCAN+rVV10 refined 2.", "r²SCAN+rVV10": {"a_b_c_A": [5.195, 5.069, 5.068], "volume_per_cation_site_A3": 33.36, "by_element": {"Ti": {"coordination": 4.1, "bond_A": 1.881, "bader_charge_e": 2.32}, "Zr": {"coordination": 6.6, "bond_A": 2.151, "bader_charge_e": 2.7}, "Hf": {"coordination": 6.7, "bond_A": 2.143, "bader_charge_e": 2.74}, "O": {"coordination": 3.2, "bond_A": 2.138, "bader_charge_e": -1.35}}, "rms_shift_from_the_pure_phase_A": 0.07, "share_of_Hf_and_Zr_with_eight_bonds_of_those_that_vacancies_allow": 1}, "r²SCAN": {"a_b_c_A": [5.221, 5.079, 5.079]}, "PBEsol": {"a_b_c_A": [5.175, 5.059, 5.059]}, "LDA": {"a_b_c_A": [5.104, 5.021, 5.021]}, "gap_eV": {"r²SCAN+rVV10": 3.92, "r²SCAN": 3.91, "PBEsol": 3.51, "LDA": 3.51, "HSE06": 5.21}, "last_filled_and_first_empty_levels'_shifts_from_the_polar_phase_eV": {"HSE06": [-0.16, 0.36]}}, "non-polar orthorhombic (Pbcn)": {"search": "PET-MAD relaxed 51 starts, of which 51 kept this phase, and r²SCAN+rVV10 refined 2.", "r²SCAN+rVV10": {"a_b_c_A": [5.654, 4.976, 5.186], "volume_per_cation_site_A3": 36.47, "by_element": {"Ti": {"coordination": 5.6, "bond_A": 1.968, "bader_charge_e": 2.38}, "Zr": {"coordination": 5.8, "bond_A": 2.095, "bader_charge_e": 2.7}, "Hf": {"coordination": 5.8, "bond_A": 2.079, "bader_charge_e": 2.74}, "O": {"coordination": 2.9, "bond_A": 2.086, "bader_charge_e": -1.35}}}, "r²SCAN": {"a_b_c_A": [5.716, 4.96, 5.217]}, "PBEsol": {"a_b_c_A": [5.672, 4.957, 5.185]}, "gap_eV": {"r²SCAN+rVV10": 3.98, "r²SCAN": 3.99, "PBEsol": 3.59, "HSE06": 5.28}, "last_filled_and_first_empty_levels'_shifts_from_the_polar_phase_eV": {"HSE06": [-0.37, 0.21]}}}, "r²SCAN+rVV10_structure_of_the_polar_phase": {"cell_A": [[10.515, 0.0, 0.0], [0.0, 10.082, 0.0], [0.0, 0.0, 10.133]], "fractional_positions": {"Ti": "0.0199 0.0039 0.0025", "Zr": "0.0157 0.0092 0.4992; 0.9855 0.2381 0.2453; 0.0149 0.5092 0.0000; 0.0146 0.5070 0.5011; 0.9856 0.7422 0.2504; 0.9849 0.7440 0.7496; 0.2343 0.0086 0.2484; 0.2320 0.0088 0.7525; 0.2637 0.2417 0.0008; 0.2658 0.2413 0.5001; 0.2349 0.5083 0.2506; 0.2339 0.5087 0.7496; 0.2652 0.7418 0.0003; 0.5149 0.0102 0.9989; 0.5151 0.0095 0.4999; 0.5156 0.5083 0.5004; 0.4847 0.7412 0.2504; 0.4844 0.7420 0.7498; 0.7350 0.0088 0.2479; 0.7662 0.2415 0.4984; 0.7355 0.5069 0.2494; 0.7351 0.5085 0.7519; 0.7643 0.7452 0.0025; 0.7653 0.7422 0.5004", "Hf": "0.9824 0.2389 0.7517; 0.2654 0.7413 0.5004; 0.4846 0.2414 0.2496; 0.4834 0.2424 0.7505; 0.5163 0.5082 0.0001; 0.7339 0.0113 0.7494; 0.7670 0.2395 0.9980", "O": "0.1340 0.1425 0.1250; 0.1170 0.1444 0.3755; 0.1329 0.1464 0.6283; 0.1078 0.1383 0.8804; 0.0669 0.4091 0.1795; 0.1845 0.4108 0.4324; 0.0658 0.4096 0.6827; 0.1829 0.4099 0.9303; 0.1343 0.6443 0.1266; 0.1164 0.6443 0.3769; 0.1336 0.6459 0.6260; 0.1154 0.6468 0.8767; 0.0635 0.9124 0.1732; 0.1824 0.9082 0.4278; 0.0664 0.9109 0.6790; 0.1806 0.9138 0.9363; 0.3850 0.1064 0.1255; 0.3667 0.1059 0.3746; 0.3836 0.1068 0.6262; 0.3641 0.1086 0.8752; 0.3164 0.3385 0.1820; 0.4346 0.3396 0.4292; 0.3178 0.3411 0.6804; 0.4337 0.3410 0.9303; 0.3847 0.6051 0.1252; 0.3655 0.6067 0.3760; 0.3832 0.6072 0.6249; 0.3662 0.6055 0.8762; 0.3157 0.8391 0.1814; 0.4329 0.8396 0.4324; 0.3140 0.8404 0.6809; 0.4316 0.8421 0.9297; 0.6349 0.1457 0.1242; 0.6162 0.1452 0.3738; 0.6332 0.1460 0.6255; 0.6150 0.1460 0.8745; 0.5656 0.4100 0.1807; 0.6843 0.4106 0.4306; 0.5667 0.4103 0.6819; 0.6841 0.4105 0.9325; 0.6344 0.6435 0.1252; 0.6163 0.6441 0.3757; 0.6343 0.6443 0.6265; 0.6147 0.6446 0.8769; 0.5661 0.9101 0.1791; 0.6836 0.9113 0.4307; 0.5661 0.9115 0.6816; 0.6840 0.9120 0.9296; 0.8887 0.1006 0.1164; 0.8670 0.1054 0.3716; 0.8829 0.1058 0.6237; 0.8623 0.1097 0.8712; 0.8168 0.3366 0.1786; 0.9342 0.3393 0.4281; 0.8175 0.3409 0.6793; 0.9316 0.3429 0.9279; 0.8848 0.6059 0.1265; 0.8661 0.6059 0.3763; 0.8843 0.6074 0.6271; 0.8659 0.6144 0.8774; 0.8143 0.8372 0.1848; 0.9338 0.8404 0.4310; 0.8165 0.8421 0.6830; 0.9375 0.8554 0.9368"}}, "notes_on_the_results": {"doubts": ["In LDA, the Pbcn phase relaxed to a structure nearer to the tetragonal phase. It ended 0.08 Å rms from the pure tetragonal phase, with 0 atoms over 0.7 Å from its sites, and 5% of the way to the polar phase."]}, "run_times": ["one phase's search with PET-MAD, and its r²SCAN+rVV10 relaxations in our DFT code, 10 runs (96 atoms): 128 to 380 s each on 8 vCPUs (AMD EPYC, AMD EPYC 9755, Intel Xeon).", "tighter r²SCAN+rVV10 relaxations of the phases in our DFT code, 5 runs (96 atoms): 55 to 78 s each on 8 vCPUs (AMD EPYC 9755).", "r²SCAN+rVV10 single points in our DFT code, with a search for lower electronic states and Bader charges (96 atoms): 1,753 s on 8 vCPUs (AMD EPYC 9755).", "the phases, bands and saddle relaxed again in r²SCAN, in our DFT code, with steps from PET-MAD (96 atoms): 1,690 s on 8 vCPUs (AMD EPYC 9755).", "tighter r²SCAN relaxations of the phases in our DFT code (96 atoms): 340 s on 8 vCPUs (AMD EPYC 9755).", "r²SCAN single points in our DFT code, with a search for lower electronic states (96 atoms): 768 s on 8 vCPUs (AMD EPYC 9755).", "the phases, bands and saddle relaxed again in PBEsol, in our DFT code, with steps from PET-MAD (96 atoms): 1,306 s on 8 vCPUs (AMD EPYC 9755).", "tighter PBEsol relaxations of the phases in our DFT code (96 atoms): 282 s on 8 vCPUs (AMD EPYC 9755).", "PBEsol single points in our DFT code, with a search for lower electronic states (96 atoms): 167 s on 8 vCPUs (AMD EPYC 9755).", "the phases, bands and saddle relaxed again in LDA, in our DFT code, with steps from PET-MAD (96 atoms): 2,250 s on 8 vCPUs (AMD EPYC 9755).", "tighter LDA relaxations of the phases in our DFT code (96 atoms): 206 s on 8 vCPUs (AMD EPYC 9755).", "LDA single points in our DFT code, with a search for lower electronic states (96 atoms): 171 s on 8 vCPUs (AMD EPYC 9755).", "HSE06 single points in our DFT code, with a search for lower electronic states, 2 runs (96 atoms): 69 to 99 s each on one H100.", "r²SCAN+rVV10 single points in our DFT code, with a search for lower electronic states (96 atoms): 176 s on 8 vCPUs (AMD EPYC 9755)."]}